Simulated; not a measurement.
{"formula": "SrGa3Cr9O19", "space_group": "P6_3/mmc", "property": "refractive index and optical absorption", "method": {"name": "r²SCAN+U by independent particles, moved to HSE06's gap, without excitons, local fields, phonons or spin–orbit coupling", "program": "dft", "known_error": "We have no test on magnets, and in our tests on 54 other crystals with direct gaps over 1.2 eV, it missed the refractive index measured below the gap by 3% on average."}, "notes": ["In a magnet one shift for all transitions is crude, and those within an ion's own shell, which colour many such crystals, are missing. Its magnetic order, with its orbitals, has less symmetry than the given structure, and so adds to any difference between polarisations. Domains, or warmth, would average that part out.", "The onsets share the error of HSE06's gap. In our tests on 44 magnetic insulators of 3d metals, HSE06 missed the measured gap, mostly an edge of absorption, by 0.7 eV on average, and was usually too wide.", "The remaining notes are on the crystal's structure and ground state.", "In our tests on oxides, the gap in r²SCAN with a U missed measured ones by 0.5 eV on average, and was about as often too wide as too narrow.", "r²SCAN+U can choose the wrong magnetic order, or give one to a crystal that really has none."], "caution": "Some of these results are doubtful; see the notes after them.", "values": {"refractive_index_at_long_wavelengths": 2.1, "electronic_permittivity": 4.4, "refractive_index_at_589_nm": 2.15, "refractive_index_at_589_nm_by_polarisation": {"across c": 2.16, "along c": 2.12}, "birefringence_at_long_wavelengths": 0.044, "birefringence_at_589_nm": 0.047, "abbe_number": 29, "onset_of_direct_absorption_at_1_per_μm_eV": 3.94, "onset_above_band_gap_eV": 0.21, "onset_of_direct_absorption_at_10_per_μm_eV": 4.86, "direct_absorption_at_589_nm_per_μm": 0, "efficiency_of_an_ideal_solar_cell_0.5_μm_thick_by_direct_absorption_percent": 0.1}, "structure": {"cell": {"a": 5.807, "c": 22.65}, "sites": [["Sr", "2c", "1/3", "2/3", 0.25], ["Ga", "2b", 0, 0, 0.25], ["Ga", "4f", "1/3", "2/3", 0.5277], ["Cr", "2a", 0, 0, 0], ["Cr", "4f", "1/3", "2/3", 0.6922], ["Cr", "12k", 0.1681, 0.3362, 0.1078], ["O", "4e", 0, 0, 0.1524], ["O", "4f", "1/3", "2/3", 0.0553], ["O", "6h", 0.8182, 0.6364, 0.25], ["O", "12k", 0.1571, 0.3142, 0.5527], ["O", "12k", 0.4937, 0.9874, 0.1513]], "relaxed_in": "r²SCAN+U (U = 1 eV on Cr)", "starting_structure": "a calculated one from the Materials Project"}, "ground_state": {"method": "r²SCAN+U", "program": "dft", "energy_above_hull_meV_per_atom": 0, "magnetic_order": "antiferromagnetic"}, "notes_on_the_results": {"notes": ["Every transition is moved up by 1.42 eV, which makes the least direct gap 3.73 eV, as in HSE06. That is also its band gap.", "The transition across r²SCAN+U's least direct gap is weak: its Kane energy 2|p|²/m is 0.01 eV, as a mean over polarisations (0.01 across c and 0.02 along c). Several states lie at each end, and the Kane energy is summed over those at one end. The first transition at that point whose mean Kane energy is 1 eV or more lies 2.10 eV higher.", "The polarisations' onsets lie close together: their spread, from where one reaches 1 per μm to where all do, is 0.08 eV.", "Up to 11 eV, the mean ε₂, smoothed by 0.1 eV, has a peak of 6.6 at 7.9 eV.", "The order of its spins splits polarisations that the given structure makes alike, so the spread of the onsets is unsure, and the birefringence may owe something to that order.", "The remaining notes are on the crystal's structure and ground state.", "The crystal's relaxation began in space group P6_3mc with 64 atoms in the primitive cell, and ended within 0.03 Å of the higher symmetry of space group P6_3/mmc.", "In its magnetic order, a distortion shifts atoms by up to 0.02 Å, which is averaged out in the structure that is given."]}, "run_times": {"this_property": ["HSE06 single point with band energies (128 atoms, 6 k-points, bands at 2 k-points, spin-polarised): 8.8 min on 32 vCPUs (Intel Xeon).", "r²SCAN+U single point with independent-particle optics (128 atoms, 30 k-points, 1,092 bands, k·p interpolation between the k-points, spin-polarised): 18 min on 32 vCPUs (Intel Xeon).", "r²SCAN+U single point with independent-particle optics (128 atoms, 30 k-points, 1 k-point for the optics, 366 empty bands, spin-polarised): 24 min on 32 vCPUs (Intel Xeon).", "Together these used 27 vCPU-hours."]}}